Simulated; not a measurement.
{"formula": "Ba2Cu3O4Cl2", "space_group": "I4/mmm", "property": "relaxed structure and ground state", "method": {"name": "RPBE", "program": "dft", "in_general": "The crystal is relaxed with density functional theory in a plane-wave PAW code, using RPBE, a GGA functional, with spin. DFT starts from a learned potential's guess (PET-MAD or PET-OMat) where that lies near the starting structure, and from the starting structure too where the guess goes far. A few collinear magnetic orders are tried wherever a moment survives, and the relaxation keeps the starting symmetry unless such an order lowers it. All this is at 0 K, for perfectly ordered crystals, without zero-point energy, spin–orbit coupling, a Hubbard U or long-range dispersion forces.", "caveats": ["The ground state's runs didn't search the filling of the open d or f shell, so a state of lower energy, perhaps with a gap, may have been missed."]}, "structure": {"cell": {"a": 5.601, "c": 14.948}, "sites": [["Ba", "4e", 0, 0, 0.3642], ["Cu", "2a", 0, 0, 0], ["Cu", "4c", 0, 0.5, 0], ["O", "8h", 0.2459, 0.2459, 0], ["Cl", "4d", 0, 0.5, 0.25]], "relaxed_in": "RPBE", "starting_structure": "a measured one from the Crystallography Open Database", "before_relaxation": {"space_group": "I4/mmm", "cell": {"a": 5.517, "c": 13.808}, "sites": [["Ba", "4e", 0, 0, 0.36], ["Cu", "2a", 0, 0, 0], ["Cu", "4c", 0, 0.5, 0], ["O", "8h", 0.25, 0.25, 0], ["Cl", "4d", 0, 0.5, 0.25]]}}, "values": {"volume_Å3_per_atom": 21.32, "density_g_per_cm3": 4.25, "formation_energy_eV_per_atom": -1.443, "band_gap_eV": 0.0, "magnetic_order": "antiferromagnetic", "net_spin_moment_μB_per_formula_unit": 0.0, "largest_atomic_spin_moment_μB": 0.44}, "measured": ["Measured at an unlisted temperature: a = 5.517 Å and c = 13.808 Å (Kipka and Müller-Buschbaum, Zeitschrift für anorganische und allgemeine Chemie, 1976; COD 2002172). The relaxed volume is 11.6% larger. In the measured cell, the relaxed fractional coordinates put every atom within 0.06 Å of its measured place."], "notes_on_the_results": {"notes": ["Relaxed Ba₂Cu₃O₄Cl₂: space group I4/mmm, 11 atoms in the primitive cell, 21.32 Å³ per atom, 4.25 g/cm³", "Neighbours: Ba has 4 O at 2.86 Å and 4 Cl at 3.28 Å. Cu1 has 4 O at 1.95 Å [CuO₄ square]. Cu2 has 4 O at 1.98 Å [CuO₄ square]. O has 3 Cu (1 at 1.95 and 2 at 1.98 Å) and 2 Ba at 2.86 Å. Cl has 4 Ba at 3.28 Å. The shortest Cu–Cu distance is 2.80 Å and Ba–Cu 3.46 Å.", "Formation energy: −1.443 eV per atom, from bcc Ba (space group Im-3m), fcc Cu (space group Fm-3m), O₂ molecules and Cl₂ molecules.", "Magnetism: undecided, since the lowest states are too close to rank with confidence. One has a net moment of 0.8 μB per formula unit, and the results here are for another, which is antiferromagnetic, with no net moment. Spins are parallel out to 7.92 Å, and opposed in all of the Cu1–Cu1 pairs at 8.46 Å and in none at 11.20 Å. That leaves out the Cu atoms with smaller moments. The spins form alternating (001) layers, 7.5 Å apart. The pairs that O bridges at over 140° are Cu–O–Cu at 3.96 Å (178°), all opposed. The moments within atomic spheres, whose radii are about 0.4 of each atom's shortest bond and so grow with it, are Cu1 ±0.44, Cu2 ±0.21, O ±0.06 μB.", "This is the lowest state found from 18 collinear starts. On the structure relaxed from parallel spins, rougher runs with fewer k-points give the states these energies in meV per magnetic atom, by the share of pairs that are opposed: this order (half of Cu1–Cu2 at 2.80 Å, all of Cu2–Cu2 at 3.96 Å and none of Cu1–Cu1 at 5.60 Å), −8.9; another order (0.4 μB on only 1/3 of the Cu), 0.0; parallel (0.5 μB on only 1/3 of the Cu), 0. With the full k-points, and relaxed only where that promised a gain, this state lies 1.2 meV per magnetic atom below parallel spins. Relaxing this order promised next to no gain, so its structure is the one to which the parallel start relaxed. The list leaves out further states, from +7.8 up. The atoms that count as magnetic here are 1/3 of the Cu.", "Band gap (RPBE): none, so it is a metal. Its electrons could fill whole bands, but these overlap the next by at least 0.75 eV. The density of states at the Fermi level, averaged over about 0.1 eV, is 0.21 per eV per atom."]}, "run_times": {"this_calculation": ["RPBE single point, 22 runs: from 6 s (11 atoms, 75 k-points, light settings) to 23 s (22 atoms, 64 k-points, spin-polarised, light settings) on 4 vCPUs (AMD EPYC), summing to 4.5 min.", "RPBE single point (22 atoms, 196 k-points, spin-polarised): 19 s on 16 vCPUs (AMD EPYC).", "RPBE relaxation (11 atoms, 200 k-points, spin-polarised, 6 steps): 13 s on 16 vCPUs (AMD EPYC).", "RPBE single point with band energies (22 atoms, 196 k-points, bands at 118 k-points, spin-polarised): 42 s on 16 vCPUs (AMD EPYC).", "Together these used 38 vCPU-minutes."]}}